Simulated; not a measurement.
{"material": "amorphous SiO₂/largely crystalline HfO₂ with an oxide layer of 75% Li and 25% Ta", "family": "dipole layers between amorphous silica and largely crystalline hafnia", "design": {"dopant": "Ta", "codopant": "Li", "share": 75}, "added_cations_1e14_per_cm2": {"Li": 5.44, "Ta": 1.81}, "method": "Learned potentials made this structure. NEP89 quenched the two films, and PET-MAD relaxed them, and then, with every mass set to 25 u, melted the middle of the stack at 5000 K, held it at 3200 K for 4.5 ps, cooled it to 1400 K in 9 ps and then to 100 K, and relaxed it. r²SCAN at 500 eV (PAW, Γ point, dipole correction) then relaxed it for up to 12 steps, towards 0.12 eV/Å. Atoms tagged 0 stayed where the potentials put them, and those tagged 2 moved as one body. The undoped stacks' and crystalline oxides' values were calculated beforehand in the DFT code, with the same PAW files. A threshold shift is the vacuum step of a blank, which is the same stack with a layer of HfO₂, less this stack's.", "check_against_measurements": "This method missed its check: for six elements, differences between mean shifts were 0.32 V off, where 0.25 was allowed and predicting no change gives 0.44. That supports a large change's direction, and not its size. The other quantities are unchecked. No measured shift was compared for Li.", "limits": "There is no silicon channel, gate metal or fixed charge, and the layer was put at the interface by hand. The potentials have no explicit long-range electrostatics. PET-MAD's energies favour large dipoles more than r²SCAN's do, so it probably exaggerates differences between layers. The slab's free faces can set its gap. The melt's height is fixed by an assumed volume for each oxide, which the added thickness mostly repeats.", "note": "This is one small glass. Its step scatters from glass to glass by 0.6 to 1.2 V, depending on the layer, so only the mean of many is a prediction. A state's shares are as the DFT code divides it among the atoms, and another division would give other shares.", "zero_of_the_shifts": "The blank only adds HfO₂ to HfO₂, which should shift nothing, yet its vacuum step lies 0.26 ± 0.05 V from that of the stack with no layer, for an unknown cause. So the zero of these shifts is unsure by about that much, and those from the blank were mostly more negative than the measured ones.", "threshold_shift_of_all_cells_V": {"mean": -0.899, "standard_error": 0.077, "cells": 127, "mean_from_the_stack_with_no_layer": -0.644}, "r2SCAN": {"vacuum_step_hafnia_less_silica_eV": -1.539, "slab_gap_eV": 2.948, "highest_filled_state_shares": {"O": 0.93, "Si": 0.05, "Hf": 0.0, "Li": 0.02, "Ta": 0.0}, "lowest_empty_state_shares": {"O": 0.35, "Si": 0.02, "Hf": 0.04, "Li": 0.01, "Ta": 0.58}, "threshold_shift_V": -0.088, "largest_force_left_eV_per_angstrom": 0.045, "dopants": {"Li": {"effective_coordination_number": 2.56, "oxygen_bond_angstrom": 1.92, "share_of_its_oxygens_on_Si": 0.79, "share_of_its_oxygens_on_Hf": 0.36}, "Ta": {"effective_coordination_number": 4.75, "oxygen_bond_angstrom": 1.927, "share_of_its_oxygens_on_Si": 0.6, "share_of_its_oxygens_on_Hf": 0.4}}, "Si_O_Si_bridges": 42, "oxygens_on_one_Si": 12, "O_O_bonds": 0}, "structure_from_the_learned_potentials": {"cell_angstrom": [10.5, 10.5, 28.0], "elements": "O O O Si O Si Si Si O O O O O O Si O Si Si O O O O O O Si O Si O O Si Si Si O Si O O O Si Si O O O O O O O O Si O O O Si O Si O O O O O O Si O Si O Si O Si O Si O Si O O O O O O O Hf O O O O O O Hf Hf Hf O Hf O Hf O O Hf O O O O O O O O O O Hf O O Hf O O O O Hf O Hf Hf O O O O Hf O Hf O O Hf O O O Hf Hf O O Hf Hf Hf Hf O Hf Hf O O Hf Li O Ta Li O Li Ta O O O Li O O Li Li O", "tags": "1010001111111110011110001100010101011111001110111010111000000010011100001121121121221222111112221212112112221122111122222121122111112122222122211111111111111111", "positions_angstrom": [[6.653, 9.117, 14.131], [4.009, 0.845, 5.8], [0.308, 1.59, 11.757], [4.506, 9.771, 5.915], [3.148, 3.468, 6.268], [2.521, 4.906, 6.864], [2.398, 6.065, 9.32], [8.067, 4.658, 9.429], [5.109, 1.36, 10.69], [9.392, 5.543, 11.981], [7.124, 4.729, 13.047], [1.04, 1.018, 14.572], [2.968, 5.786, 10.787], [8.384, 7.958, 12.496], [3.954, 5.741, 14.24], [4.399, 2.02, 8.16], [7.486, 9.611, 6.107], [4.128, 2.285, 9.762], [2.099, 10.066, 11.157], [4.076, 4.803, 12.88], [7.18, 10.445, 11.963], [7.993, 0.663, 5.965], [10.472, 0.589, 6.35], [8.596, 8.468, 5.692], [5.768, 0.008, 11.197], [0.468, 7.092, 13.066], [9.773, 7.464, 6.248], [3.448, 8.718, 5.204], [9.188, 4.302, 8.378], [1.78, 1.217, 11.311], [3.411, 1.947, 6.863], [9.757, 7.11, 11.998], [0.634, 7.739, 5.359], [8.446, 4.266, 12.306], [2.069, 1.305, 7.521], [4.69, 9.791, 12.237], [2.87, 9.256, 13.749], [7.85, 9.405, 13.069], [0.804, 6.471, 14.565], [6.51, 4.739, 8.846], [2.666, 6.396, 6.156], [0.243, 10.16, 8.746], [10.224, 7.836, 10.613], [2.544, 2.025, 10.132], [9.16, 3.069, 13.138], [9.349, 5.873, 6.176], [5.979, 9.647, 9.892], [3.078, 10.136, 12.43], [0.778, 5.849, 9.315], [8.902, 1.745, 8.244], [4.484, 3.717, 10.409], [9.834, 4.478, 6.889], [5.543, 6.024, 11.035], [4.27, 5.018, 11.31], [8.254, 3.677, 10.725], [1.863, 9.152, 7.044], [10.144, 7.732, 7.825], [6.03, 9.548, 5.334], [9.42, 3.087, 6.084], [0.948, 4.583, 7.038], [9.185, 1.55, 6.644], [3.348, 5.159, 8.221], [6.321, 6.193, 9.605], [7.209, 9.273, 7.67], [2.166, 7.961, 5.93], [4.689, 4.738, 15.292], [0.494, 7.537, 9.198], [7.939, 6.269, 9.897], [1.078, 0.036, 7.406], [4.611, 9.432, 7.513], [5.838, 8.989, 8.468], [5.655, 7.423, 8.856], [2.874, 1.258, 12.636], [3.298, 8.025, 18.834], [1.855, 4.396, 22.744], [9.159, 1.655, 15.558], [6.084, 7.884, 19.204], [4.294, 0.887, 22.793], [10.061, 0.824, 17.194], [8.574, 4.148, 18.295], [1.89, 2.65, 20.787], [8.556, 1.063, 18.542], [1.854, 0.896, 22.74], [7.106, 7.891, 22.744], [0.785, 0.897, 19.108], [5.731, 4.39, 21.27], [0.483, 4.393, 21.268], [8.4, 6.139, 22.368], [0.796, 4.38, 19.072], [7.292, 2.653, 18.714], [5.936, 9.595, 17.256], [2.262, 6.073, 18.754], [3.312, 4.264, 18.907], [4.296, 4.389, 22.794], [5.731, 0.888, 21.271], [9.544, 0.892, 22.796], [6.172, 6.141, 17.206], [1.892, 9.641, 20.786], [0.954, 9.771, 17.053], [9.547, 4.391, 22.794], [0.084, 5.099, 15.095], [3.668, 6.089, 17.299], [9.863, 2.644, 20.978], [6.138, 2.652, 17.032], [0.969, 6.188, 17.308], [8.398, 9.639, 22.369], [9.868, 9.644, 20.98], [4.614, 2.639, 20.98], [7.449, 9.63, 18.614], [3.549, 2.653, 16.991], [7.141, 6.142, 20.785], [9.866, 6.142, 20.975], [8.939, 6.245, 17.06], [4.73, 4.364, 17.36], [0.366, 7.782, 15.435], [10.26, 4.634, 17.071], [8.396, 2.641, 22.371], [4.616, 9.638, 20.978], [7.142, 9.636, 20.787], [7.106, 4.393, 22.741], [1.856, 7.89, 22.738], [4.899, 0.998, 17.186], [1.892, 6.138, 20.782], [10.083, 7.917, 17.35], [0.622, 2.678, 17.143], [4.616, 6.139, 20.978], [0.48, 0.895, 21.27], [6.01, 0.936, 19.079], [3.324, 0.646, 18.415], [6.046, 4.364, 19.107], [2.047, 9.637, 18.742], [2.087, 2.624, 18.575], [9.548, 7.889, 22.79], [0.726, 7.968, 19.117], [0.483, 7.89, 21.266], [5.734, 7.888, 21.271], [3.147, 6.138, 22.366], [3.146, 2.64, 22.369], [4.296, 7.888, 22.794], [7.564, 6.084, 18.61], [3.148, 9.638, 22.368], [7.14, 2.639, 20.788], [7.103, 0.89, 22.741], [4.887, 7.7, 17.603], [2.86, 1.602, 14.616], [2.176, 7.693, 9.126], [4.718, 9.096, 14.51], [8.989, 10.418, 8.783], [4.844, 7.105, 13.939], [6.266, 4.057, 14.476], [9.924, 1.446, 13.843], [3.924, 8.51, 16.035], [4.601, 0.424, 15.195], [2.423, 6.15, 14.532], [1.336, 9.402, 15.094], [9.141, 10.238, 13.549], [8.53, 7.893, 18.873], [9.641, 2.298, 9.808], [6.476, 6.473, 12.825], [8.884, 9.585, 17.061]]}, "structure_after_r2SCAN": {"cell_angstrom": [10.5, 10.5, 28.0], "elements": "O O O Si O Si Si Si O O O O O O Si O Si Si O O O O O O Si O Si O O Si Si Si O Si O O O Si Si O O O O O O O O Si O O O Si O Si O O O O O O Si O Si O Si O Si O Si O Si O O O O O O O Hf O O O O O O Hf Hf Hf O Hf O Hf O O Hf O O O O O O O O O O Hf O O Hf O O O O Hf O Hf Hf O O O O Hf O Hf O O Hf O O O Hf Hf O O Hf Hf Hf Hf O Hf Hf O O Hf Li O Ta Li O Li Ta O O O Li O O Li Li O", "tags": "1010001111111110011110001100010101011111001110111010111000000010011100001121121121221222111112221212112112221122111122222121122111112122222122211111111111111111", "positions_angstrom": [[6.988, 9.343, 14.089], [4.009, 0.845, 5.8], [0.616, 1.791, 11.993], [4.506, 9.771, 5.915], [3.148, 3.468, 6.268], [2.521, 4.906, 6.864], [2.452, 6.092, 9.327], [8.151, 4.766, 9.471], [5.363, 1.48, 10.607], [9.572, 5.755, 12.013], [7.318, 4.877, 13.043], [1.283, 1.128, 14.807], [3.072, 5.846, 10.781], [8.795, 8.221, 12.573], [4.345, 5.934, 14.237], [4.399, 2.02, 8.16], [7.486, 9.611, 6.107], [4.278, 2.377, 9.758], [2.32, 10.223, 11.295], [4.271, 4.953, 12.905], [7.464, 10.527, 11.793], [7.993, 0.663, 5.965], [10.472, 0.589, 6.35], [8.596, 8.468, 5.692], [5.997, 0.118, 11.132], [0.865, 7.198, 12.968], [9.773, 7.464, 6.248], [3.448, 8.718, 5.204], [9.188, 4.302, 8.378], [2.038, 1.377, 11.456], [3.411, 1.947, 6.863], [10.064, 7.283, 12.019], [0.634, 7.739, 5.359], [8.663, 4.458, 12.333], [2.069, 1.305, 7.521], [4.971, 9.988, 12.268], [3.208, 9.435, 13.839], [8.158, 9.646, 13.021], [1.228, 6.68, 14.498], [6.59, 4.782, 8.919], [2.666, 6.396, 6.156], [0.243, 10.16, 8.746], [10.398, 7.966, 10.586], [2.714, 2.123, 10.2], [9.397, 3.3, 13.196], [9.349, 5.873, 6.176], [5.989, 9.641, 9.895], [3.369, 10.299, 12.51], [0.828, 5.896, 9.339], [8.902, 1.745, 8.244], [4.612, 3.808, 10.426], [9.834, 4.478, 6.889], [5.659, 6.129, 11.066], [4.391, 5.117, 11.327], [8.462, 3.834, 10.772], [1.863, 9.152, 7.044], [10.144, 7.732, 7.825], [6.03, 9.548, 5.334], [9.42, 3.087, 6.084], [0.948, 4.583, 7.038], [9.185, 1.55, 6.644], [3.348, 5.159, 8.221], [6.395, 6.258, 9.625], [7.209, 9.273, 7.67], [2.166, 7.961, 5.93], [5.152, 4.956, 15.253], [0.577, 7.599, 9.155], [8.019, 6.386, 9.874], [1.078, 0.036, 7.406], [4.611, 9.432, 7.513], [5.838, 8.989, 8.468], [5.655, 7.423, 8.856], [3.173, 1.423, 12.734], [4.032, 8.289, 18.815], [2.61, 4.668, 22.657], [9.562, 2.083, 15.666], [6.816, 8.136, 19.115], [5.049, 1.159, 22.707], [10.796, 1.091, 17.05], [9.261, 4.417, 18.261], [2.645, 2.921, 20.7], [9.273, 1.345, 18.441], [2.609, 1.168, 22.653], [7.861, 8.162, 22.658], [1.505, 1.155, 18.996], [6.486, 4.662, 21.184], [1.238, 4.665, 21.181], [9.154, 6.411, 22.281], [1.498, 4.655, 18.991], [7.99, 2.909, 18.603], [6.616, 9.865, 17.162], [2.926, 6.378, 18.653], [3.996, 4.552, 18.84], [5.051, 4.661, 22.708], [6.486, 1.16, 21.184], [10.299, 1.164, 22.709], [6.843, 6.401, 17.111], [2.647, 9.913, 20.699], [1.644, 9.955, 16.991], [10.302, 4.663, 22.707], [0.538, 5.299, 15.032], [4.351, 6.381, 17.248], [10.618, 2.916, 20.891], [6.786, 2.935, 16.926], [1.632, 6.446, 17.186], [9.153, 9.911, 22.283], [10.623, 9.916, 20.894], [5.37, 2.911, 20.894], [8.164, 9.943, 18.5], [4.201, 2.908, 16.95], [7.896, 6.413, 20.698], [10.621, 6.413, 20.888], [9.603, 6.506, 17.039], [5.381, 4.638, 17.316], [0.775, 8.009, 15.32], [10.899, 4.882, 17.028], [9.152, 2.913, 22.284], [5.371, 9.91, 20.891], [7.897, 9.907, 20.7], [7.861, 4.665, 22.654], [2.611, 8.162, 22.651], [5.563, 1.262, 17.094], [2.647, 6.41, 20.695], [10.744, 8.179, 17.306], [1.32, 2.955, 17.057], [5.371, 6.411, 20.891], [1.235, 1.166, 21.184], [6.728, 1.206, 18.982], [4.046, 0.883, 18.35], [6.749, 4.637, 19.027], [2.771, 9.884, 18.654], [2.774, 2.905, 18.502], [10.303, 8.161, 22.704], [1.463, 8.195, 19.041], [1.238, 8.162, 21.179], [6.489, 8.16, 21.184], [3.902, 6.41, 22.28], [3.901, 2.912, 22.282], [5.051, 8.16, 22.708], [8.229, 6.364, 18.533], [3.902, 9.909, 22.282], [7.895, 2.911, 20.701], [7.858, 1.162, 22.654], [5.587, 7.974, 17.551], [3.199, 1.766, 14.729], [2.255, 7.712, 9.065], [5.091, 9.306, 14.51], [9.011, 10.474, 8.881], [5.211, 7.309, 13.915], [6.654, 4.096, 14.516], [10.215, 1.731, 13.941], [4.432, 8.789, 16.105], [5.046, 0.658, 15.159], [2.842, 6.402, 14.553], [1.724, 9.613, 15.07], [9.299, 10.628, 13.594], [9.234, 8.2, 18.791], [9.706, 2.546, 9.635], [6.725, 6.615, 12.835], [9.579, 9.878, 16.956]]}, "run_times": ["melt and quench of 2 cells with the learned potential PET-MAD, 64 runs (160 atoms): 2,686 to 5,239 s each on 4 vCPUs (AMD EPYC, Intel Xeon).", "r²SCAN relaxation, 127 runs (160 atoms): 99 to 911 s each on 16 vCPUs (AMD EPYC, Intel Xeon).", "HSE06 single point, 3 runs (160 atoms): 622 to 738 s each on 16 vCPUs (Intel Xeon)."]}